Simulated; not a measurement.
{"property": "formation energy and charge levels of a defect in a 2D semiconductor or insulator", "host": "monolayer WS₂ (2H)", "formula": "WS2", "defect": "an adatom of Br", "symbol": "Br_ad", "series": ["Adatoms on monolayer WS₂, with what is put in changing", "Monolayers with Br as an adatom, with the host changing"], "method": "Plane-wave PAW DFT in our DFT code, on a free-standing monolayer that repeats only in its plane, with no symmetry and no vibrations. r²SCAN+rVV10 made 78 rough relaxations in a cell of 48 sites at one k-point, from different sites, remade bonds, random moves and net spins, and from the lowest neutral shapes among 120 relaxations in the learned potential PET-MAD and in another. r²SCAN+rVV10 relaxed the lowest few at each charge in the main cell of 108 sites at Γ, and HSE06, which has no dispersion here, relaxed the lowest few of those, and each charge's shape at the next. r²SCAN+rVV10 also tried HSE06's lowest. rev-vdW-DF2 relaxed only r²SCAN+rVV10's lowest, or failing that HSE06's. Each of these three functionals has its own lattice, which is held. Forces were brought under 0.025 eV/Å. The charges from −2 to +2 were tried. The screened hybrid is a single point on HSE06's structure. It is r²SCAN with a share of exact exchange that follows the sheet's calculated screening, from 7% at short range to 100% at long range. Spin–orbit coupling is only in the values that name it, which are single points with any moment along the normal. Each listed charge's lowest state in the main cell was tested by our DFT code's search for lower electronic states. A charged cell is corrected to a lone defect by our own form of the dielectric-slab correction (after Komsa and others, Phys. Rev. X 4, 031044), with r²SCAN+rVV10's static polarisabilities and the far atoms' potentials.", "lab_check_and_known_error": "This kind missed its lab check for levels, sites and ionisation energies, and passed it for the type of doping. The levels were measured by tunnelling in Mo and W dichalcogenides on substrates, while these sheets are free, and are themselves uncertain by 0.1 to 0.35 eV. With spin–orbit shifts added, HSE06's one-electron levels missed 21 measured depths by 0.30 eV on average (14% of the gap, against a mark of 10%), mostly by being shallower, and ordered 87% of clearly different pairs rightly. Its charge transition levels missed 12 by 0.29 eV (15%), the screened hybrid's by 0.27 (14%), and both ordered only 55% rightly. HSE06 had the measured type of doping in 24 of 26 cases, and the site, shape or spin in 10 of 14, some of them measured on thicker crystals, and two hosts' ionisation energies missed by 3% on average. Before doubtful measurements were set aside those were 25 of 29, 10 of 15 and, for three hosts, 6%. No formation energy was checked against a measurement. In r²SCAN+rVV10, and mostly in Mo and W dichalcogenides, a cell about twice as large moved formation energies and levels by 0.02 eV on average (under 1% of the mean energy or gap), though a shallow carrier's can move by 0.2. In that functional VASP repeated 49 formation energies to 0.02 eV on average (0.7% of their mean size), and 99 levels to under 0.01 eV (0.3% of the gap). In 59 cases from across this kind, a search with three times the starts found an HSE06 state that was over 0.1 eV lower (4% of a typical gap) at 10 of 195 charges, by up to 0.85 eV, though at none in a Mo or W dichalcogenide.", "definitions": "A defect counts as named while its guests stay near their sites and no other atom leaves its own by most of a bond. Other defects of the same atoms, such as swaps, weren't searched in full. Charge transition levels are thermodynamic, between the lowest shapes and spins found at each charge, and include the weakly screened energy of charging a sheet in vacuum. Of the band gaps, only the screened hybrid's and G₀W₀'s have that energy too, so a level just beyond another method's edge (a negative depth) can be inside a free sheet's gap. The screened hybrid's depths can be a few tenths of an eV too large, as its gap is mostly wider than G₀W₀'s and lacks spin–orbit coupling. A substrate or a dielectric would narrow the gap, and make donors and acceptors shallower. A carrier spreads over the cell if its mean weight on the outer half of the atoms is over 60% of that on all. A charge that is only such a carrier isn't counted, and a method that doesn't hold a charge has no value for its levels. A defect that is positive at mid-gap acts as a donor, and one that is negative as an acceptor, while a neutral one may still be a deep trap. There two charges are given where a level lies within 0.1 eV, and a neutral defect's spread carrier counts as given up. The screening length is 2π times the in-plane polarisability. One-electron levels are Kohn–Sham eigenvalues above that method's valence band, aligned by the far atoms with no charge correction. They're among the ten bands on either side of the last filled one, less those that spread over the cell. Without spin or spin–orbit coupling each holds two electrons. HSE06's solid reservoirs have r²SCAN+rVV10's cells, which are scaled to its own minimum unless they hold layers, chains or molecules. In a limit that is rich in one of the host's elements, the monolayer sets the other's, and no further compound is considered. A method in which the monolayer is unstable against its elements has no such limits. Heights count from the bent sheet, and nearest atoms are in Å from the defect's middle, with z along the normal. Moments are Hirshfeld's. A small v is a vacancy.", "notes": ["At the charge +2, r²SCAN+rVV10 didn't hold a further hole at the defect.", "At the charge -2, r²SCAN+rVV10 didn't hold a further electron at the defect.", "In HSE06 the charge +1 is stable over less than 0.15 eV, which is within the method's error."], "host_values": {"lattice_constants_Å": {"HSE06": [3.159], "r²SCAN+rVV10": [3.17], "rev-vdW-DF2": [3.173]}, "bonds_in_HSE06_Å": {"W–S": [2.4]}, "band_gap_eV": {"HSE06": 2.36, "screened hybrid": 2.93, "r²SCAN+rVV10": 1.97, "rev-vdW-DF2": 1.86, "r²SCAN+rVV10 with spin–orbit coupling": 1.71, "G₀W₀ from r²SCAN, on HSE06's structure": 2.7}, "valence_band_from_the_vacuum_eV": {"HSE06": -6.11, "screened hybrid": -6.43, "r²SCAN+rVV10": -5.95, "rev-vdW-DF2": -5.93, "r²SCAN+rVV10 with spin–orbit coupling": -5.72}, "static_screening_length_in_r²SCAN+rVV10_Å": 37.7, "formation_energy_eV_per_formula_unit": {"HSE06": -2.74, "r²SCAN+rVV10": -2.55, "rev-vdW-DF2": -2.49}}, "formation_energy_when_neutral_eV": {"from solid Br (Cmce)": {"HSE06": 0.81, "r²SCAN+rVV10": 0.79, "rev-vdW-DF2": 0.76}}, "energy_released_as_the_free_neutral_atom_joins_the_sheet_eV": {"HSE06": 0.37, "r²SCAN+rVV10": 0.69, "rev-vdW-DF2": 0.78}, "charge_with_the_Fermi_level_at_mid_gap": {"HSE06": "0", "screened hybrid": "0", "r²SCAN+rVV10": "0", "rev-vdW-DF2": "0"}, "charges_stable_within_the_gap": {"HSE06": [1, 0, -1], "screened hybrid": [1, 0, -1]}, "charge_transition_levels": [{"transition": "(+1/0)", "from_the_vacuum_eV": {"HSE06": -6.05, "screened hybrid": -6.09, "r²SCAN+rVV10": -6.03, "rev-vdW-DF2": -6.07, "r²SCAN+rVV10 with spin–orbit coupling": -6.03}, "above_the_valence_band_eV": {"HSE06": 0.06, "screened hybrid": 0.34, "r²SCAN+rVV10": -0.08, "rev-vdW-DF2": -0.14, "r²SCAN+rVV10 with spin–orbit coupling": -0.31}, "below_the_conduction_band_eV": {"HSE06": 2.3, "screened hybrid": 2.58, "r²SCAN+rVV10": 2.05, "rev-vdW-DF2": 2.0, "r²SCAN+rVV10 with spin–orbit coupling": 2.02}}, {"transition": "(0/-1)", "from_the_vacuum_eV": {"HSE06": -4.63, "screened hybrid": -4.69, "r²SCAN+rVV10": -4.73, "rev-vdW-DF2": -4.87, "r²SCAN+rVV10 with spin–orbit coupling": -4.73}, "above_the_valence_band_eV": {"HSE06": 1.48, "screened hybrid": 1.74, "r²SCAN+rVV10": 1.22, "rev-vdW-DF2": 1.06, "r²SCAN+rVV10 with spin–orbit coupling": 1.0}, "below_the_conduction_band_eV": {"HSE06": 0.88, "screened hybrid": 1.19, "r²SCAN+rVV10": 0.75, "rev-vdW-DF2": 0.81, "r²SCAN+rVV10 with spin–orbit coupling": 0.71}}], "agreement_of_the_methods": "HSE06, r²SCAN+rVV10 and rev-vdW-DF2 agree on the sign of the formation energy from the elements, and span 0.05 eV, or 6% of the largest. HSE06, screened hybrid, r²SCAN+rVV10 and rev-vdW-DF2 agree on its charge at mid-gap. From the vacuum, the 4 functionals' (+1/0) levels span 0.06 eV, or 3% of HSE06's gap. From the vacuum, the 4 functionals' (0/-1) levels span 0.24 eV, or 10% of HSE06's gap.", "states": [{"charge": 1, "method": "HSE06", "net_spin_μB": 0, "structure": "One Br lies 2.08 Å beyond the sheet's outer plane of atoms, in line with a site of S along the normal, with 1 S at 2.18 Å.", "Bader_charges_e": ["Br +0.05"], "one_electron_levels_in_the_gap_eV": {"HSE06": ["1.22: empty, 41% on S, 34% on Br, 25% on W"], "r²SCAN+rVV10 with spin–orbit coupling": ["0.51 (×2): empty"]}, "charge_correction_eV": 0.85, "nearest_atoms": ["Br 0.00 0.00 3.65", "S 0.00 0.00 1.47", "S -1.59 2.76 1.57", "S -3.18 -0.01 1.57", "S 1.59 2.76 1.57", "S -1.59 -2.76 1.57", "S 3.19 -0.01 1.57", "S 1.60 -2.76 1.57"]}, {"charge": 0, "method": "HSE06", "net_spin_μB": 1, "structure": "One Br lies 2.65 Å beyond the sheet's outer plane of atoms, in line with a site of S along the normal, with 1 S at 2.68 Å.", "largest_moments_μB": ["Br 0.64", "S 0.16"], "Bader_charges_e": ["Br -0.22"], "one_electron_levels_in_the_gap_eV": {"HSE06": ["1.25: down, empty, 57% on Br, 27% on S, 17% on W"], "r²SCAN+rVV10 with spin–orbit coupling": ["0.66: empty"]}, "nearest_atoms": ["Br 0.00 0.00 4.21", "S -0.01 -0.03 1.53", "S 1.57 2.72 1.56", "S -1.59 2.72 1.56", "S 3.16 -0.03 1.56", "S -3.17 -0.03 1.56", "S 1.57 -2.77 1.56", "S -1.59 -2.77 1.56"]}, {"charge": -1, "method": "HSE06", "net_spin_μB": 0, "structure": "One Br lies 2.69 Å beyond the sheet's outer plane of atoms, in a hollow, with 3 S at 3.24 Å. No covalent bond's length joins the Br to the sheet.", "Bader_charges_e": ["Br -0.71"], "one_electron_levels_in_the_gap_eV": {"HSE06": ["0.89 (×2): filled, 91% on Br, 6% on S", "0.99: filled, 74% on Br, 15% on S, 11% on W"], "r²SCAN+rVV10 with spin–orbit coupling": ["0.41 (×2): filled", "0.82 (×4): filled"]}, "charge_correction_eV": 1.1, "nearest_atoms": ["Br 0.00 0.00 4.26", "S -1.57 0.91 1.58", "S 0.00 -1.82 1.58", "S 1.58 0.91 1.58", "S -3.15 -1.82 1.57", "S 0.00 3.64 1.57", "S 3.16 -1.82 1.57", "W 0.00 1.81 0.01", "W -1.57 -0.91 0.01", "W 1.58 -0.91 0.01"], "next_states_found": [{"higher_by_eV": {"HSE06": 0.1}, "net_spin_μB": 0, "structure": "One Br lies 2.81 Å beyond the sheet's outer plane of atoms, in line with a site of W along the normal, with 3 S at 3.33 Å and 1 W at 4.37 Å. No covalent bond's length joins the Br to the sheet."}]}], "run_times": ["r²SCAN+rVV10 single point in our DFT code (48 atoms): 13 s on 4 vCPUs (AMD EPYC).", "r²SCAN+rVV10 rough relaxations of the search, up to eight in turn, in our DFT code, 16 runs (49 atoms): 83 to 6,570 s each on 4 vCPUs (AMD EPYC, Intel Xeon).", "relaxations with a learned potential, and not DFT (49 atoms): 8 s on one shared H100.", "relaxations with the learned potential PET-MAD, and not DFT (49 atoms): 123 s on 16 vCPUs (AMD EPYC).", "r²SCAN+rVV10 single point in our DFT code, 5 runs (108 to 109 atoms): 21 to 120 s each on 16 vCPUs (AMD EPYC, Intel Xeon).", "r²SCAN+rVV10 relaxation in our DFT code, 7 runs (109 atoms): 32 to 2,052 s each on 16 vCPUs (AMD EPYC, Intel Xeon).", "HSE06 single point in our DFT code (108 atoms): 15 s on one H200.", "HSE06 relaxation in our DFT code, 8 runs (109 atoms): 10 to 24 s each on one H200.", "HSE06 search for a lower electronic state in our DFT code, 3 runs (109 atoms): 23 to 34 s each on one H200.", "r²SCAN+rVV10 search for a lower electronic state in our DFT code, 3 runs (109 atoms): 98 to 183 s each on 16 vCPUs (AMD EPYC, Intel Xeon).", "screened hybrid single point in our DFT code (108 atoms): 20 s on one H200.", "screened hybrid single point with a search for a lower electronic state in our DFT code, 3 runs (109 atoms): 28 to 58 s each on one H200.", "rev-vdW-DF2 single point in our DFT code (108 atoms): 19 s on 16 vCPUs (AMD EPYC).", "rev-vdW-DF2 relaxation with a search for a lower electronic state in our DFT code, 3 runs (109 atoms): 38 to 243 s each on 16 vCPUs (AMD EPYC, Intel Xeon).", "r²SCAN+rVV10 spin–orbit single point in our DFT code (108 atoms): 9 s on one H200.", "r²SCAN+rVV10 spin–orbit single point with a search for a lower electronic state in our DFT code, 3 runs (109 atoms): 14 to 22 s each on one H200."]}